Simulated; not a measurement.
{"formula": "SrCa2Au3", "space_group": "Cmmm", "property": "orbital make-up of the electronic states", "method": {"name": "r²SCAN, with Löwdin's projections of the states", "program": "our DFT code", "known_error": "In our tests on 61 crystals, our DFT code and VASP agreed within 0.05 eV on a centre and 1 point on a share nine times in ten, but another choice of orbitals often changes a share by 10 to 60% of itself, and typically moves a centre by 0.1 eV, or by 0.3 for an early metal's d and 0.7 for a metal's p."}, "notes": ["Our DFT code projects the states on free atoms' orbitals, made orthogonal by Löwdin's method, and our own script averages over energy, so counts and shares are approximate.", "A shell's centre is the mean energy of the middle 80% of its filled states, over all its element's atoms, and its marks are the means around their 10% and 90% points. Its count includes its share of the bonds, so a formally empty shell has one too.", "Energies are from the Fermi level, and states are counted down to −12 eV. A shell may have gaps between its marks, so its centre is a mean and needn't be a level. Weight in a distant band can pull a mark far out, and the centre too.", "Densities of states are of both spins, and are converged to about 5%, except beside narrow peaks and in dips. Those at the Fermi level are averaged over about 0.1 eV, so beside a steep edge they take in its tail.", "The empty d shells of Sr and Ca are projected on for the shares, and not for the counts.", "The d shells of Sr and Ca are wide enough to take in part of the neighbours' states, so their weight at the Fermi level can be too high.", "These states are calculated without spin–orbit coupling, which would split Au 5d."], "caution": "Some of these results are doubtful; see the notes after them.", "values": {"filled_shells": {"Au 5d": {"electrons_per_atom": 9.9, "centre_eV": -4.7, "lower_mark_eV": -5.2, "upper_mark_eV": -4.1}}, "states_at_the_fermi_level_per_eV_per_atom": 0.67, "mean_states_per_eV_per_atom_in_ranges_from_the_fermi_level": {"−1.5 to 0 eV": 0.31, "−0.3 to 0 eV": 0.66, "0 to 0.3 eV": 0.65, "0 to 1.5 eV": 0.55}, "shares_at_the_fermi_level_percent": {"Ca 3d": 34, "Sr 4d": 21, "Au 5d": 4, "the rest": 42}, "states_at_the_fermi_level_per_eV_per_atom_of_its_element": {"Sr 4d": 0.84, "Ca 3d": 0.67, "Au 5d": 0.049}}, "structure": {"cell": {"a": 5.199, "b": 15.548, "c": 3.68}, "sites": [["Sr", "2a", 0, 0, 0], ["Ca", "4i", 0, 0.3326, 0], ["Au", "2c", 0.5, 0, 0.5], ["Au", "4j", 0, 0.175, 0.5]], "relaxed_in": "r²SCAN", "starting_structure": "a calculated one from the Alexandria database"}, "ground_state": {"method": "r²SCAN", "program": "our DFT code", "energy_above_hull_meV_per_atom": 56, "magnetic_order": "none"}, "notes_on_the_results": {"notes": ["Within 1.5 eV of the Fermi level the density of states, per eV and atom and averaged over about 0.1 eV, is highest (0.70) at −0.05 eV. Within 1.5 eV of the Fermi level it is lowest (0.11) at the lower end of that range.", "The rest of the states lies in shells that aren't named, such as most elements' outer s, or in no orbital, as between the atoms. At the Fermi level it is so large that the named shells are a poor description. Most metals' empty p shells aren't projected on, so their neighbours' counts and shares take in part of that weight."]}, "run_times": {"this_property": ["Our DFT code, r²SCAN single point with density of states, 2 runs (6 atoms, 490 k-points, 3,042-point k-mesh for the density of states): 29 to 32 s each on 16 vCPUs (Intel Xeon).", "Of these, the runs added for the analysis of the shells (methods run: r²SCAN) used 7.7 vCPU-minutes.", "Of these, the runs added for the analysis of the Fermi level (methods run: r²SCAN) used 8.5 vCPU-minutes.", "A calculation may also rest on runs that weren't added for it."]}}